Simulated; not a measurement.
{"formula": "Mn2Ni5Al", "space_group": "Fmmm", "property": "relaxed structure and formation energy", "method": {"name": "r²SCAN", "program": "dft", "known_error": "On magnetic metals in our tests, it missed measured formation enthalpies by 0.08 eV per atom and volumes by 2% on average. Its competing phases and elements may have used any of our builds. Put on one zero, their energies agreed within 0.13 meV per atom in nine of ten, but about one magnetic run in fifty ended in another state."}, "notes": ["The hull is built from a list of measured and predicted phases of these elements, in the same method. Most of those were relaxed by a learned potential and then loosely by DFT, which in a few left the potential's cell as it was.", "In our tests the cohesive energies of 22 transition metals missed by 0.4 eV per atom on average, and a compound carries its elements' errors in proportion.", "The states at the Fermi level are averaged over about 0.1 eV.", "A label such as Ni1 counts that element's sites, in the structure's order.", "The formation energy is relative to antiferromagnetic δ-Mn (lower in r²SCAN than its usual form), ferromagnetic fcc Ni and fcc Al.", "Our list of phases has no other structure of this formula, so none was compared.", "r²SCAN can give a metal moments that are too large, or that the real one lacks, and can choose the wrong order."], "caution": "Some of these results are doubtful; see the notes after them.", "values": {"formation_energy_eV_per_atom": -0.308, "energy_above_hull_meV_per_atom": 50, "cohesive_energy_eV_per_atom": 4.47, "band_gap_eV": 0.0, "states_at_fermi_level_per_eV_per_atom": 0.72, "unenhanced_sommerfeld_coefficient_mJ_per_K2_per_mol_of_atoms": 1.7, "density_g_per_cm3": 7.79, "volume_Å3_per_atom": 11.47, "magnetic_order": "antiferromagnetic", "kind_of_order_is_decided_in_this_method": true, "net_moment_μB_per_formula_unit": 0.0, "dimensions_of_bonding": 3, "is_polar": false, "nearest_neighbours_Å": {"Mn–Ni": 2.48, "Ni–Al": 2.49, "Ni–Ni": 2.49}, "neighbours": {"Mn": "9 Ni (4 at 2.48, 1 at 2.54 and 4 at 2.55 Å), 2 Mn at 2.58 Å and 1 Al at 2.68 Å [cuboctahedron]", "Ni1": "8 Ni at 2.49 Å, 2 Mn at 2.54 Å and 2 Al at 2.58 Å [cuboctahedron]", "Ni2": "4 Mn (2 at 2.48 and 2 at 2.55 Å), 6 Ni at 2.49 to 2.65 Å and 2 Al at 2.49 Å [cuboctahedron]", "Al": "10 Ni (8 at 2.49 and 2 at 2.58 Å) and 2 Mn at 2.68 Å [cuboctahedron]"}, "lowest_mixture_of_other_formulas": [{"formula": "Ni3Al", "space_group": "Pm-3m", "share_of_atoms": 0.5, "formation_energy_eV_per_atom": -0.424, "structure_is_from": "the Materials Project"}, {"formula": "MnNi", "space_group": "Pm-3m", "share_of_atoms": 0.5, "formation_energy_eV_per_atom": -0.292, "structure_is_from": "the Materials Project"}], "energy_above_that_mixture_meV_per_atom": 50}, "structure": {"cell": {"a": 5.151, "b": 6.819, "c": 10.448}, "sites": [["Mn", "8i", 0, 0, 0.243], ["Ni", "4a", 0, 0, 0], ["Ni", "16j", 0.25, 0.25, 0.1229], ["Al", "4b", 0, 0, 0.5]], "relaxed_in": "r²SCAN", "before_relaxation": {"source": "a calculated one from the Alexandria database", "space_group": "I4/mmm", "cell": {"a": 3.756, "c": 13.419}, "sites": [["Mn", "4e", 0, 0, 0.2512], ["Ni", "2a", 0, 0, 0], ["Ni", "8g", 0, 0.5, 0.1236], ["Al", "2b", 0, 0, 0.5]]}}, "notes_on_the_results": {"notes": ["DFT reaches this structure both by itself and after a learned potential has taken the relaxation's first steps. No distortion of lower symmetry was looked for, except any that an order of spins or orbitals brings, so the crystal may be unstable against one.", "The crystal's relaxation began in space group I4/mmm with 8 atoms in the primitive cell, and didn't keep that symmetry.", "Against the structure on which the magnetic orders were first compared, the lowest one's relaxation strains the crystal by up to 16.0%."]}, "run_times": {"relaxation_and_ground_state": ["The learned potential PET-OMat, first guess at the structure, which DFT may not use (8 atoms): 9 s on 4 vCPUs (Intel Xeon).", "r²SCAN single point, 19 runs (spin-polarised): from 9 s (8 atoms, 100 k-points) to 62 s (8 atoms, 1,125 k-points) on 4 vCPUs (Intel Xeon), summing to 9.4 min.", "r²SCAN single point, 17 runs (spin-polarised): from 7 s (16 atoms, 256 k-points, light settings) to 80 s (16 atoms, 486 k-points) on 16 vCPUs, summing to 6.3 min.", "r²SCAN relaxation, 13 runs (spin-polarised): from 5 s (8 atoms, 400 k-points, 2 steps) to 42 s (16 atoms, 200 k-points, 9 steps) on 16 vCPUs, summing to 3.7 min.", "r²SCAN relaxation (8 atoms, 147 k-points, spin-polarised, 5 steps): 19 s on 4 vCPUs (Intel Xeon).", "r²SCAN relaxation (8 atoms, 400 k-points, spin-polarised, 12 steps): 2.2 min on 16 vCPUs (Intel Xeon).", "r²SCAN single point with band energies (16 atoms, 480 k-points, bands at 218 k-points, spin-polarised): 57 s on 16 vCPUs (AMD EPYC).", "Together these used 4.2 vCPU-hours."]}}